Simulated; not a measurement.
{"material": "ScCu₂Ga on InAlAs₂(001)", "family": "metallic compounds on III–V and II–VI semiconductors", "design": {"semiconductor": "InAlAs2", "face": "(001)", "contact": "ScCu2Ga"}, "name": "ScCu₂Ga on InAlAs₂(001)", "semiconductor": "InAlAs2", "semiconductor_face": "(001)", "contact": "ScCu2Ga", "contact_structure": "relaxed from COD 1524876", "contact_space_group": "Fm-3m", "spin": "none, so any magnetic order is left out", "terminating_element": null, "segregated_element": null, "method": "Periodic cells of alternating semiconductor and contact, each with two interfaces and its own orientation of the contact, which takes the strain. The learned potential PET-MAD chose each cell's endings and arrangement. Our DFT code then relaxed all but the semiconductor's middle in r²SCAN (PAW, 480 eV). A barrier joins r²SCAN's Fermi level to the bulk's HSE06 band edges through the electrostatic potential in that middle, with spin–orbit coupling in the valence edge. It and the interface energy are means of the cell's two interfaces. The interface energy is against the bulk semiconductor and the strained contact, whose strain energy is the learned potential's, at the chemical potentials given, which are in the middle of any range that is left free, and against the pure element for any added atoms. That with no reservoir has each cell at the potentials that favour it least, of those that the two crystals allow with the difference between the two mixed elements held as given. A relaxation has settled once its forces are under 0.12 eV/Å and the next step promises under 0.03 eV, or once they are under 0.35 eV/Å and two steps have gained under 0.03 eV.", "check_against_measurements": {"summary": "This method failed its comparison with measurements on such contacts. Against 47 published barriers of cleanly laid contacts on III–V crystals, nearly all pure metals and two on an antimony-covered face, it was 0.30 eV off (root mean square), and 0.19 eV too low on average. The difference between two contacts on one crystal was 0.22 eV off, which is worse than the 0.17 eV of predicting none, though the difference between two semiconductors under one metal did beat that. These compounds, the ordered alloys and interface energies are unchecked. So these values are this method's, and aren't known to be a real contact's.", "properties": {}}, "notes": ["arsenic's chemical potential is against its layers as r²SCAN relaxed them, which lie much further apart than in grey arsenic", "every interface is clean and at 0 K; the search lets the outer 3 to 4 Å of each crystal mix, which for a reactive metal can take up most or all of the contact, as that may be only 11 Å thick", "the search is short and can miss the lowest arrangement, and the barriers have no image lowering or band bending", "the k-mesh is shifted to leave out the zone's centre, so states at a band's very edge aren't sampled; a negative barrier means that the Fermi level lies in the band, and its size is rough", "VASP supplied the band edges' small steps from the k-mesh to the true extrema, and the spin–orbit shift", "the two mixed elements' chemical potentials differ as the energies of formation of InAs and AlAs do, or as nearly as the contact allows", "InAlAs₂ is an ordered crystal, which stands for the alloy with equal parts"], "caution": "Some of these results are doubtful; see the notes after them.", "electron_barrier_eV": 0.15, "hole_barrier_eV": 1.21, "hse06_band_gap_eV": 1.36, "interface_energy_J_per_m2": -0.04, "interface_energy_with_no_reservoir_J_per_m2": 0.77, "values_are": "means over the cells", "cells_without_a_result": 0, "barrier_standard_error_eV": 0.17, "barrier_standard_error_is": "from the difference between a cell's two interfaces", "chemical_potentials_against_the_elements_eV": {"In": -0.37, "Al": -0.85, "As": -0.37, "Sc": -0.55, "Cu": -0.27, "Ga": -0.55}, "cells": [{"contact_face": "(100)", "contact_strains_percent": [-4.2, -4.2], "area_angstrom2": 69.1, "formula": "Al16As36Cu32Ga20In16Sc24", "electron_barrier_eV": -0.04, "hole_barrier_eV": 1.4, "interface_energy_J_per_m2": -0.17, "rough_electron_barriers_at_the_semiconductors_upper_and_lower_faces_from_the_field_in_its_middle_eV": [-0.13, 0.04], "k_mesh": [4, 4, 1], "largest_force_eV_per_angstrom": 0.058, "relaxation_settled": true, "thickest_mixed_layer_angstrom": 0.0, "contact_atoms": 76, "contact_atoms_over_3.6_angstrom_from_the_semiconductors": 56, "structure_from_the_learned_potential": {"lattice_angstrom": [[8.311, 0.0, 0.0], [0.0, 8.311, 0.0], [-2.086, -2.107, 41.852]], "species": ["Ga", "Ga", "Ga", "Ga", "Sc", "Sc", "Sc", "Sc", "Cu", "Cu", "Cu", "Cu", "Cu", "Cu", "Cu", "Cu", "Ga", "Ga", "Ga", "Ga", "Sc", "Sc", "Sc", "Sc", "Sc", "Sc", "As", "As", "As", "As", "In", "In", "In", "In", "As", "As", "As", "As", "Al", "Al", "Al", "Al", "As", "As", "As", "As", "In", "In", "In", "In", "As", "As", "As", "As", "Al", "Al", "Al", "Al", "As", "As", "As", "As", "In", "In", "In", "In", "As", "As", "As", "As", "Al", "Al", "Al", "Al", "As", "As", "As", "As", "In", "In", "In", "In", "As", "As", "As", "As", "Al", "Al", "Al", "Al", "As", "As", "As", "As", "Sc", "Sc", "Sc", "Sc", "Sc", "Sc", "Ga", "Ga", "Ga", "Ga", "Cu", "Cu", "Cu", "Cu", "Cu", "Cu", "Cu", "Cu", "Sc", "Sc", "Sc", "Sc", "Ga", "Ga", "Ga", "Ga", "Cu", "Cu", "Cu", "Cu", "Cu", "Cu", "Cu", "Cu", "Sc", "Ga", "Sc", "Ga", "Sc", "Ga", "Sc", "Ga", "Cu", "Cu", "Cu", "Cu", "Cu", "Cu", "Cu", "Cu"], "cartesian_positions_angstrom": [[4.165, 0.01, -17.646], [4.165, 4.166, -17.635], [8.322, 4.165, -17.593], [8.322, 0.009, -17.57], [6.181, 2.082, -17.605], [6.181, 6.246, -17.605], [2.15, 2.083, -17.608], [2.15, 6.247, -17.608], [8.321, 2.096, -16.095], [8.321, 6.232, -16.095], [6.041, 4.163, -15.914], [2.289, 4.165, -15.914], [2.315, 0.01, -15.904], [6.014, 0.008, -15.904], [4.165, 2.084, -15.697], [4.165, 6.248, -15.697], [1.995, 2.088, -14.495], [1.995, 6.243, -14.494], [6.336, 2.086, -14.494], [6.336, 6.241, -14.494], [8.319, 0.009, -14.36], [0.008, 4.165, -14.348], [4.163, 4.169, -13.844], [4.163, 0.014, -13.827], [8.313, 6.25, -12.073], [8.313, 2.086, -12.073], [6.314, 4.166, -12.06], [6.316, 8.322, -12.055], [2.005, 4.166, -12.062], [2.003, 0.01, -12.058], [6.107, 6.24, -10.209], [6.107, 2.089, -10.209], [2.215, 2.091, -10.213], [2.215, 6.242, -10.213], [8.317, 6.235, -8.707], [8.318, 2.08, -8.707], [4.16, 2.086, -8.536], [4.159, 6.242, -8.536], [0.006, 0.003, -7.329], [0.006, 4.158, -7.328], [4.16, 8.319, -7.182], [4.16, 4.163, -7.182], [6.269, 0.001, -5.921], [6.269, 4.156, -5.92], [2.051, 0.001, -5.921], [2.051, 4.156, -5.92], [6.233, 6.233, -4.298], [6.233, 2.078, -4.298], [2.078, 6.233, -4.298], [2.078, 2.078, -4.298], [0.0, 6.233, -2.695], [0.0, 2.078, -2.695], [4.156, 6.233, -2.695], [4.156, 2.078, -2.695], [0.0, 0.0, -1.348], [0.0, 4.156, -1.348], [4.156, 8.311, -1.348], [4.156, 4.156, -1.348], [6.233, 0.0, 0.0], [6.233, 4.156, 0.0], [2.078, 0.0, 0.0], [2.078, 4.156, 0.0], [6.233, 6.233, 1.603], [6.233, 2.078, 1.603], [2.078, 6.233, 1.603], [2.078, 2.078, 1.603], [0.0, 6.233, 3.206], [0.0, 2.078, 3.206], [4.156, 6.233, 3.206], [4.156, 2.078, 3.206], [0.0, 0.0, 4.554], [0.0, 4.156, 4.554], [4.156, 8.311, 4.554], [4.156, 4.156, 4.554], [6.233, -0.035, 5.922], [6.233, 4.18, 5.923], [2.077, -0.036, 5.923], [2.077, 4.18, 5.924], [2.071, 2.072, 7.445], [6.226, 2.072, 7.445], [6.228, 6.229, 7.564], [2.072, 6.229, 7.565], [8.305, 2.057, 9.061], [4.15, 2.057, 9.061], [4.152, 6.216, 9.199], [-0.004, 6.217, 9.199], [8.301, 4.03, 10.47], [4.151, 4.03, 10.47], [8.304, 0.087, 10.478], [4.154, 0.087, 10.478], [2.071, 4.203, 12.029], [6.226, 4.202, 12.034], [2.073, 8.226, 12.039], [6.228, 8.227, 12.042], [0.002, 6.209, 12.199], [4.145, 6.209, 12.199], [2.079, 2.061, 13.887], [6.234, 2.061, 13.903], [6.234, 6.212, 14.458], [2.078, 6.212, 14.48], [4.155, 4.23, 14.625], [-0.001, 4.23, 14.626], [4.157, 8.194, 14.629], [0.001, 8.194, 14.629], [4.155, 2.058, 15.798], [0.004, 2.058, 15.798], [2.079, 0.246, 16.006], [2.078, 3.872, 16.007], [6.233, 3.912, 16.016], [6.235, 0.207, 16.016], [4.165, 6.211, 16.226], [8.301, 6.211, 16.226], [4.154, 0.044, 17.731], [0.004, 0.045, 17.731], [4.154, 4.068, 17.733], [0.003, 4.068, 17.733], [2.079, 6.212, 17.705], [6.234, 6.211, 17.71], [6.235, 2.057, 17.757], [2.08, 2.057, 17.792], [6.235, 8.3, 19.352], [4.181, 2.057, 19.416], [6.234, 4.123, 19.353], [4.168, 6.212, 19.308], [2.079, 8.286, 19.347], [-0.022, 2.057, 19.416], [2.078, 4.137, 19.349], [-0.01, 6.212, 19.307], [2.08, 6.212, 20.947], [-0.007, 8.283, 20.989], [2.08, 2.057, 20.984], [-0.007, 4.144, 20.99], [6.236, 6.212, 20.98], [4.166, 8.283, 20.99], [6.235, 2.056, 21.045], [4.166, 4.143, 20.99], [4.159, 6.212, 22.62], [2.08, 8.28, 22.565], [4.147, 2.057, 22.636], [2.08, 4.146, 22.565], [-0.0, 6.213, 22.618], [6.234, 8.267, 22.667], [0.012, 2.057, 22.634], [6.234, 4.157, 22.667]]}, "structure_relaxed_in_r2scan": {"lattice_angstrom": [[8.311, 0.0, 0.0], [0.0, 8.311, 0.0], [-2.084, -2.106, 41.867]], "species": ["Ga", "Ga", "Ga", "Ga", "Sc", "Sc", "Sc", "Sc", "Cu", "Cu", "Cu", "Cu", "Cu", "Cu", "Cu", "Cu", "Ga", "Ga", "Ga", "Ga", "Sc", "Sc", "Sc", "Sc", "Sc", "Sc", "As", "As", "As", "As", "In", "In", "In", "In", "As", "As", "As", "As", "Al", "Al", "Al", "Al", "As", "As", "As", "As", "In", "In", "In", "In", "As", "As", "As", "As", "Al", "Al", "Al", "Al", "As", "As", "As", "As", "In", "In", "In", "In", "As", "As", "As", "As", "Al", "Al", "Al", "Al", "As", "As", "As", "As", "In", "In", "In", "In", "As", "As", "As", "As", "Al", "Al", "Al", "Al", "As", "As", "As", "As", "Sc", "Sc", "Sc", "Sc", "Sc", "Sc", "Ga", "Ga", "Ga", "Ga", "Cu", "Cu", "Cu", "Cu", "Cu", "Cu", "Cu", "Cu", "Sc", "Sc", "Sc", "Sc", "Ga", "Ga", "Ga", "Ga", "Cu", "Cu", "Cu", "Cu", "Cu", "Cu", "Cu", "Cu", "Sc", "Ga", "Sc", "Ga", "Sc", "Ga", "Sc", "Ga", "Cu", "Cu", "Cu", "Cu", "Cu", "Cu", "Cu", "Cu"], "cartesian_positions_angstrom": [[4.164, 0.008, -17.63], [4.164, 4.164, -17.632], [8.319, 4.164, -17.589], [8.319, 0.008, -17.561], [6.205, 2.084, -17.604], [6.205, 6.243, -17.604], [2.123, 2.084, -17.604], [2.123, 6.243, -17.604], [8.32, 2.091, -16.05], [8.32, 6.237, -16.05], [6.059, 4.163, -15.912], [2.268, 4.163, -15.913], [2.275, 0.008, -15.905], [6.051, 0.008, -15.904], [4.164, 2.076, -15.742], [4.164, 6.251, -15.742], [2.025, 2.088, -14.517], [2.025, 6.239, -14.517], [6.303, 2.088, -14.516], [6.303, 6.238, -14.516], [8.318, 0.008, -14.325], [0.007, 4.164, -14.324], [4.163, 4.164, -13.876], [4.163, 0.008, -13.869], [8.314, 6.242, -12.041], [8.314, 2.085, -12.041], [6.314, 4.164, -12.081], [6.315, 8.319, -12.073], [2.006, 4.163, -12.084], [2.006, 0.008, -12.076], [6.089, 6.24, -10.221], [6.089, 2.086, -10.221], [2.23, 2.086, -10.224], [2.23, 6.239, -10.224], [8.315, 6.235, -8.697], [8.315, 2.08, -8.697], [4.158, 2.081, -8.518], [4.158, 6.237, -8.518], [0.003, 0.002, -7.344], [0.003, 4.157, -7.344], [4.158, 8.314, -7.18], [4.158, 4.158, -7.18], [6.268, 0.001, -5.904], [6.268, 4.156, -5.904], [2.048, 0.001, -5.903], [2.048, 4.156, -5.903], [6.233, 6.233, -4.298], [6.233, 2.078, -4.298], [2.078, 6.233, -4.298], [2.078, 2.078, -4.298], [0.0, 6.233, -2.695], [0.0, 2.078, -2.695], [4.156, 6.233, -2.695], [4.156, 2.078, -2.695], [0.0, 0.0, -1.348], [0.0, 4.156, -1.348], [4.156, 8.311, -1.348], [4.156, 4.156, -1.348], [6.233, 0.0, 0.0], [6.233, 4.156, 0.0], [2.078, 0.0, 0.0], [2.078, 4.156, 0.0], [6.233, 6.233, 1.603], [6.233, 2.078, 1.603], [2.078, 6.233, 1.603], [2.078, 2.078, 1.603], [0.0, 6.233, 3.206], [0.0, 2.078, 3.206], [4.156, 6.233, 3.206], [4.156, 2.078, 3.206], [0.0, 0.0, 4.554], [0.0, 4.156, 4.554], [4.156, 8.311, 4.554], [4.156, 4.156, 4.554], [6.233, -0.036, 5.913], [6.233, 4.182, 5.914], [2.078, -0.035, 5.913], [2.078, 4.181, 5.914], [2.075, 2.072, 7.46], [6.231, 2.072, 7.459], [6.232, 6.228, 7.586], [2.076, 6.228, 7.585], [8.309, 2.064, 9.06], [4.153, 2.064, 9.06], [4.154, 6.22, 9.18], [-0.001, 6.22, 9.18], [8.306, 4.034, 10.478], [4.157, 4.034, 10.478], [8.306, 0.093, 10.48], [4.157, 0.093, 10.48], [2.076, 4.201, 12.024], [6.232, 4.2, 12.024], [2.076, 8.235, 12.025], [6.232, 8.236, 12.025], [0.005, 6.217, 12.206], [4.148, 6.217, 12.206], [2.078, 2.061, 13.906], [6.234, 2.061, 13.916], [6.234, 6.215, 14.439], [2.078, 6.215, 14.463], [4.154, 4.208, 14.621], [0.002, 4.208, 14.621], [4.155, 8.22, 14.623], [0.002, 8.22, 14.623], [4.158, 2.059, 15.823], [-0.001, 2.059, 15.823], [2.078, 0.236, 15.998], [2.078, 3.884, 15.999], [6.234, 3.923, 16.004], [6.234, 0.197, 16.003], [4.169, 6.213, 16.187], [8.3, 6.213, 16.187], [4.155, 0.026, 17.712], [0.003, 0.026, 17.712], [4.155, 4.09, 17.713], [0.003, 4.09, 17.713], [2.079, 6.213, 17.694], [6.235, 6.213, 17.703], [6.235, 2.058, 17.739], [2.079, 2.058, 17.778], [6.235, 8.302, 19.347], [4.181, 2.057, 19.399], [6.234, 4.123, 19.348], [4.161, 6.214, 19.295], [2.079, 8.281, 19.348], [-0.022, 2.057, 19.4], [2.079, 4.144, 19.348], [-0.002, 6.213, 19.295], [2.08, 6.213, 20.964], [-0.004, 8.284, 20.991], [2.08, 2.057, 20.99], [-0.004, 4.142, 20.991], [6.235, 6.213, 20.982], [4.163, 8.284, 20.991], [6.235, 2.057, 21.047], [4.163, 4.142, 20.991], [4.164, 6.212, 22.635], [2.08, 8.284, 22.592], [4.15, 2.057, 22.64], [2.08, 4.141, 22.592], [-0.005, 6.213, 22.635], [6.235, 8.268, 22.677], [0.009, 2.057, 22.64], [6.235, 4.158, 22.677]]}}, {"contact_face": "(100)", "contact_strains_percent": [-4.2, -4.2], "area_angstrom2": 86.3, "formula": "Al20As45Cu38Ga20In20Sc27", "electron_barrier_eV": 0.19, "hole_barrier_eV": 1.17, "interface_energy_J_per_m2": -0.11, "rough_electron_barriers_at_the_semiconductors_upper_and_lower_faces_from_the_field_in_its_middle_eV": [-0.09, 0.48], "k_mesh": [4, 4, 1], "largest_force_eV_per_angstrom": 0.099, "relaxation_settled": true, "thickest_mixed_layer_angstrom": 1.0, "contact_atoms": 85, "contact_atoms_over_3.6_angstrom_from_the_semiconductors": 55, "structure_from_the_learned_potential": {"lattice_angstrom": [[4.156, 8.311, 0.0], [-8.311, 4.156, 0.0], [2.573, -3.26, 39.859]], "species": ["Ga", "Ga", "Ga", "Ga", "Ga", "Sc", "Sc", "Sc", "Sc", "Sc", "Cu", "Cu", "Cu", "Cu", "Cu", "Cu", "Cu", "Cu", "Sc", "Sc", "As", "As", "As", "As", "As", "Sc", "Sc", "Sc", "In", "In", "In", "In", "In", "As", "As", "As", "As", "As", "Al", "Al", "Al", "Al", "Al", "As", "As", "As", "As", "As", "In", "In", "In", "In", "In", "As", "As", "As", "As", "As", "Al", "Al", "Al", "Al", "Al", "As", "As", "As", "As", "As", "In", "In", "In", "In", "In", "As", "As", "As", "As", "As", "Al", "Al", "Al", "Al", "Al", "As", "As", "As", "As", "As", "In", "In", "In", "In", "In", "As", "As", "As", "As", "As", "Al", "Al", "Al", "Al", "Sc", "Al", "As", "As", "As", "Sc", "As", "As", "Sc", "Sc", "Sc", "Sc", "Ga", "Sc", "Ga", "Ga", "Ga", "Ga", "Cu", "Cu", "Cu", "Cu", "Cu", "Cu", "Cu", "Cu", "Cu", "Cu", "Ga", "Sc", "Ga", "Sc", "Ga", "Sc", "Sc", "Sc", "Ga", "Ga", "Cu", "Cu", "Cu", "Cu", "Cu", "Cu", "Cu", "Cu", "Cu", "Cu", "Sc", "Ga", "Sc", "Ga", "Sc", "Ga", "Sc", "Ga", "Sc", "Ga", "Cu", "Cu", "Cu", "Cu", "Cu", "Cu", "Cu", "Cu", "Cu", "Cu"], "cartesian_positions_angstrom": [[-0.316, 9.495, -15.988], [-3.623, 7.099, -15.888], [2.122, 6.206, -15.888], [-6.925, 4.572, -15.815], [-1.194, 3.71, -15.77], [-0.738, 6.648, -15.931], [-6.47, 7.556, -15.764], [-4.085, 4.095, -15.791], [2.727, 8.961, -15.717], [-3.398, 10.03, -15.481], [0.402, 4.986, -14.22], [-2.897, 2.274, -14.218], [0.117, 2.153, -14.198], [-5.169, 5.936, -14.188], [-1.245, 10.723, -14.064], [0.734, 8.069, -14.126], [-2.516, 5.671, -14.172], [-1.864, 8.238, -14.088], [2.506, 6.193, -13.058], [-6.978, 4.291, -12.871], [-4.077, 4.09, -12.764], [-1.506, 0.726, -12.673], [-6.53, 7.459, -12.638], [-3.101, 9.765, -12.563], [-0.719, 6.639, -12.592], [-1.333, 3.781, -12.572], [-3.767, 7.061, -12.147], [-0.083, 9.55, -11.857], [2.063, 6.232, -10.242], [-6.44, 5.774, -10.242], [-2.414, 11.136, -10.158], [-1.79, 5.512, -10.11], [-1.918, 2.514, -10.032], [-0.115, 10.311, -8.88], [-4.142, 6.315, -8.947], [0.048, 2.068, -8.413], [-4.251, 10.427, -8.483], [0.094, 6.23, -8.482], [-4.159, 4.182, -7.443], [-4.128, 8.28, -7.309], [-0.022, -0.022, -7.109], [0.053, 4.186, -7.127], [-0.05, 8.344, -7.261], [-6.164, 4.157, -5.937], [-6.159, 8.296, -5.886], [2.014, 8.333, -5.886], [-2.124, 4.156, -5.959], [-2.097, 8.305, -5.92], [-2.078, 10.389, -4.298], [-6.233, 6.233, -4.298], [2.078, 6.233, -4.298], [-2.078, 2.078, -4.298], [-2.078, 6.233, -4.298], [-4.156, 2.078, -2.695], [-4.156, 6.233, -2.695], [-4.156, 10.389, -2.695], [0.0, 2.078, -2.695], [0.0, 6.233, -2.695], [-4.156, 4.156, -1.348], [-4.156, 8.311, -1.348], [0.0, 0.0, -1.348], [0.0, 4.156, -1.348], [0.0, 8.311, -1.348], [-6.233, 4.156, 0.0], [-6.233, 8.311, 0.0], [2.078, 8.311, 0.0], [-2.078, 4.156, 0.0], [-2.078, 8.311, 0.0], [-2.078, 10.389, 1.603], [-6.233, 6.233, 1.603], [2.078, 6.233, 1.603], [-2.078, 2.078, 1.603], [-2.078, 6.233, 1.603], [-4.156, 2.078, 3.206], [-4.156, 6.233, 3.206], [-4.156, 10.389, 3.206], [0.0, 2.078, 3.206], [0.0, 6.233, 3.206], [-4.156, 4.156, 4.554], [-4.156, 8.311, 4.554], [0.0, 0.0, 4.554], [0.0, 4.156, 4.554], [0.0, 8.311, 4.554], [-6.243, 4.137, 5.94], [-6.249, 8.34, 5.897], [2.071, 8.282, 5.944], [-2.075, 4.2, 5.876], [-2.051, 8.268, 5.971], [-2.104, 2.128, 7.416], [-6.313, 6.27, 7.454], [-2.049, 10.368, 7.529], [2.01, 6.202, 7.552], [-1.949, 6.175, 7.58], [-4.19, 6.094, 8.965], [-4.168, 10.31, 9.112], [-0.099, 2.323, 9.141], [-4.071, 2.077, 9.224], [0.074, 6.04, 9.312], [-0.119, 0.12, 10.168], [-3.986, 8.039, 10.364], [0.05, 8.181, 10.457], [-4.582, 4.208, 10.494], [-1.976, 2.453, 11.188], [0.307, 4.224, 11.204], [-1.972, 8.332, 11.74], [-6.617, 4.422, 11.719], [2.142, 8.15, 11.925], [-3.678, 10.386, 11.964], [-5.694, 8.38, 12.142], [-3.037, 4.648, 12.321], [-3.444, 7.08, 13.747], [-0.428, 9.431, 13.802], [-1.057, 3.896, 14.01], [2.17, 6.24, 14.044], [-1.531, 0.969, 14.282], [-6.816, 4.533, 14.341], [-6.414, 7.488, 14.486], [-0.598, 6.657, 14.498], [-3.99, 4.173, 14.559], [-3.256, 10.035, 14.626], [0.094, 2.164, 15.778], [-2.835, 2.402, 15.766], [0.989, 8.06, 15.803], [-4.974, 6.042, 15.801], [-1.322, 10.972, 15.821], [-1.937, 8.308, 15.858], [3.721, 7.558, 15.848], [-2.352, 5.572, 15.881], [0.625, 4.985, 15.904], [-4.766, 8.662, 15.943], [-6.883, 4.602, 17.453], [-3.985, 4.172, 17.477], [-1.092, 3.784, 17.472], [-3.145, 10.064, 17.556], [2.242, 6.263, 17.518], [-6.484, 7.445, 17.554], [-1.476, 0.907, 17.557], [-0.619, 6.692, 17.574], [-0.21, 9.563, 17.612], [-3.536, 7.121, 17.645], [-2.328, 5.385, 19.136], [-1.89, 8.386, 19.173], [-4.835, 8.787, 19.153], [-4.434, 11.688, 19.164], [1.054, 7.95, 19.192], [-2.723, 2.566, 19.183], [-5.601, 2.966, 19.164], [-5.215, 5.801, 19.166], [0.16, 2.114, 19.194], [0.624, 4.989, 19.154], [-0.224, 9.616, 20.832], [-3.95, 4.202, 20.821], [-6.9, 4.592, 20.77], [-6.475, 7.524, 20.803], [-1.05, 3.775, 20.815], [-0.658, 6.685, 20.67], [-3.567, 7.093, 20.78], [-3.114, 10.015, 20.783], [2.258, 6.276, 20.832], [-1.499, 0.845, 20.857], [-1.826, 8.252, 22.404], [-5.624, 3.008, 22.474], [-4.284, 11.604, 22.489], [0.152, 2.07, 22.424], [-2.739, 2.544, 22.456], [-2.208, 5.527, 22.433], [-5.242, 5.813, 22.385], [-4.72, 8.793, 22.395], [0.453, 5.21, 22.47], [0.85, 7.846, 22.49]]}, "structure_relaxed_in_r2scan": {"lattice_angstrom": [[4.156, 8.311, 0.0], [-8.311, 4.156, 0.0], [2.559, -3.264, 39.851]], "species": ["Ga", "Ga", "Ga", "Ga", "Ga", "Sc", "Sc", "Sc", "Sc", "Sc", "Cu", "Cu", "Cu", "Cu", "Cu", "Cu", "Cu", "Cu", "Sc", "Sc", "As", "As", "As", "As", "As", "Sc", "Sc", "Sc", "In", "In", "In", "In", "In", "As", "As", "As", "As", "As", "Al", "Al", "Al", "Al", "Al", "As", "As", "As", "As", "As", "In", "In", "In", "In", "In", "As", "As", "As", "As", "As", "Al", "Al", "Al", "Al", "Al", "As", "As", "As", "As", "As", "In", "In", "In", "In", "In", "As", "As", "As", "As", "As", "Al", "Al", "Al", "Al", "Al", "As", "As", "As", "As", "As", "In", "In", "In", "In", "In", "As", "As", "As", "As", "As", "Al", "Al", "Al", "Al", "Sc", "Al", "As", "As", "As", "Sc", "As", "As", "Sc", "Sc", "Sc", "Sc", "Ga", "Sc", "Ga", "Ga", "Ga", "Ga", "Cu", "Cu", "Cu", "Cu", "Cu", "Cu", "Cu", "Cu", "Cu", "Cu", "Ga", "Sc", "Ga", "Sc", "Ga", "Sc", "Sc", "Sc", "Ga", "Ga", "Cu", "Cu", "Cu", "Cu", "Cu", "Cu", "Cu", "Cu", "Cu", "Cu", "Sc", "Ga", "Sc", "Ga", "Sc", "Ga", "Sc", "Ga", "Sc", "Ga", "Cu", "Cu", "Cu", "Cu", "Cu", "Cu", "Cu", "Cu", "Cu", "Cu"], "cartesian_positions_angstrom": [[-0.286, 9.506, -15.987], [-3.614, 7.078, -15.83], [2.128, 6.216, -15.895], [-6.921, 4.568, -15.798], [-1.144, 3.707, -15.778], [-0.716, 6.658, -15.953], [-6.451, 7.576, -15.648], [-4.064, 4.114, -15.831], [2.747, 8.975, -15.729], [-3.386, 10.02, -15.509], [0.36, 5.034, -14.152], [-2.856, 2.317, -14.263], [0.096, 2.133, -14.142], [-5.244, 5.811, -14.209], [-1.265, 10.861, -14.146], [0.796, 8.023, -14.166], [-2.378, 5.516, -14.26], [-1.769, 8.308, -14.149], [2.534, 6.172, -13.042], [-7.005, 4.293, -12.802], [-4.048, 4.111, -12.748], [-1.502, 0.678, -12.747], [-6.6, 7.504, -12.639], [-3.079, 9.776, -12.619], [-0.691, 6.712, -12.623], [-1.327, 3.756, -12.48], [-3.72, 7.132, -12.532], [-0.059, 9.659, -11.992], [2.042, 6.214, -10.212], [-6.34, 5.818, -10.253], [-2.349, 11.106, -10.158], [-1.947, 5.553, -10.142], [-2.009, 2.468, -10.024], [-0.136, 10.294, -8.761], [-4.153, 6.28, -8.758], [0.043, 2.075, -8.457], [-4.232, 10.413, -8.48], [0.015, 6.215, -8.508], [-4.172, 4.153, -7.383], [-4.141, 8.292, -7.273], [-0.028, -0.006, -7.146], [0.024, 4.168, -7.163], [-0.052, 8.298, -7.254], [-6.194, 4.154, -5.905], [-6.193, 8.304, -5.871], [2.021, 8.327, -5.875], [-2.127, 4.15, -5.922], [-2.097, 8.305, -5.885], [-2.078, 10.389, -4.298], [-6.233, 6.233, -4.298], [2.078, 6.233, -4.298], [-2.078, 2.078, -4.298], [-2.078, 6.233, -4.298], [-4.156, 2.078, -2.695], [-4.156, 6.233, -2.695], [-4.156, 10.389, -2.695], [0.0, 2.078, -2.695], [0.0, 6.233, -2.695], [-4.156, 4.156, -1.348], [-4.156, 8.311, -1.348], [0.0, 0.0, -1.348], [0.0, 4.156, -1.348], [0.0, 8.311, -1.348], [-6.233, 4.156, 0.0], [-6.233, 8.311, 0.0], [2.078, 8.311, 0.0], [-2.078, 4.156, 0.0], [-2.078, 8.311, 0.0], [-2.078, 10.389, 1.603], [-6.233, 6.233, 1.603], [2.078, 6.233, 1.603], [-2.078, 2.078, 1.603], [-2.078, 6.233, 1.603], [-4.156, 2.078, 3.206], [-4.156, 6.233, 3.206], [-4.156, 10.389, 3.206], [0.0, 2.078, 3.206], [0.0, 6.233, 3.206], [-4.156, 4.156, 4.554], [-4.156, 8.311, 4.554], [0.0, 0.0, 4.554], [0.0, 4.156, 4.554], [0.0, 8.311, 4.554], [-6.24, 4.14, 5.925], [-6.245, 8.327, 5.881], [2.074, 8.284, 5.922], [-2.076, 4.191, 5.866], [-2.053, 8.278, 5.952], [-2.094, 2.12, 7.433], [-6.289, 6.264, 7.475], [-2.047, 10.372, 7.548], [2.019, 6.195, 7.547], [-1.954, 6.178, 7.579], [-4.172, 6.085, 8.98], [-4.167, 10.282, 9.1], [-0.084, 2.299, 9.111], [-4.07, 2.045, 9.198], [0.074, 6.034, 9.285], [-0.144, 0.099, 10.151], [-3.969, 8.008, 10.411], [0.076, 8.17, 10.467], [-4.526, 4.171, 10.498], [-1.944, 2.448, 11.269], [0.342, 4.181, 11.142], [-1.94, 8.326, 11.749], [-6.588, 4.422, 11.635], [2.148, 8.14, 11.9], [-3.635, 10.392, 11.957], [-5.699, 8.403, 12.131], [-2.995, 4.683, 12.307], [-3.442, 7.077, 13.78], [-0.471, 9.457, 13.877], [-1.046, 3.908, 14.003], [2.19, 6.257, 14.05], [-1.523, 1.015, 14.272], [-6.831, 4.576, 14.263], [-6.441, 7.499, 14.492], [-0.61, 6.672, 14.486], [-3.998, 4.171, 14.538], [-3.258, 10.058, 14.597], [0.092, 2.156, 15.803], [-2.87, 2.401, 15.782], [1.009, 8.054, 15.786], [-4.978, 6.047, 15.783], [-1.37, 11.045, 15.841], [-1.979, 8.308, 15.868], [3.737, 7.6, 15.841], [-2.366, 5.57, 15.867], [0.622, 5.011, 15.893], [-4.754, 8.657, 15.905], [-6.89, 4.612, 17.433], [-3.984, 4.192, 17.468], [-1.088, 3.783, 17.465], [-3.161, 10.056, 17.543], [2.246, 6.281, 17.51], [-6.47, 7.481, 17.524], [-1.499, 0.901, 17.57], [-0.631, 6.704, 17.55], [-0.23, 9.577, 17.587], [-3.549, 7.122, 17.645], [-2.316, 5.389, 19.134], [-1.89, 8.387, 19.173], [-4.84, 8.792, 19.162], [-4.429, 11.685, 19.166], [1.019, 7.948, 19.193], [-2.735, 2.583, 19.176], [-5.615, 2.972, 19.15], [-5.237, 5.813, 19.161], [0.181, 2.131, 19.181], [0.619, 5.002, 19.14], [-0.229, 9.622, 20.834], [-3.957, 4.204, 20.776], [-6.902, 4.597, 20.788], [-6.475, 7.532, 20.8], [-1.055, 3.773, 20.825], [-0.671, 6.681, 20.689], [-3.57, 7.09, 20.785], [-3.113, 10.025, 20.774], [2.246, 6.286, 20.832], [-1.507, 0.855, 20.822], [-1.839, 8.255, 22.394], [-5.58, 3.046, 22.489], [-4.281, 11.606, 22.488], [0.142, 2.076, 22.421], [-2.773, 2.579, 22.468], [-2.25, 5.478, 22.449], [-5.216, 5.782, 22.396], [-4.713, 8.818, 22.381], [0.447, 5.203, 22.483], [0.858, 7.858, 22.482]]}}, {"contact_face": "(110)", "contact_strains_percent": [1.7, -4.2], "area_angstrom2": 103.6, "formula": "Al24As52Cu53Ga27In24Sc32", "electron_barrier_eV": 0.31, "hole_barrier_eV": 1.05, "interface_energy_J_per_m2": 0.15, "rough_electron_barriers_at_the_semiconductors_upper_and_lower_faces_from_the_field_in_its_middle_eV": [-0.1, 0.72], "k_mesh": [4, 2, 1], "largest_force_eV_per_angstrom": 0.08, "relaxation_settled": true, "thickest_mixed_layer_angstrom": 2.8, "contact_atoms": 112, "contact_atoms_over_3.6_angstrom_from_the_semiconductors": 80, "structure_from_the_learned_potential": {"lattice_angstrom": [[8.311, 0.0, 0.0], [0.0, 12.467, 0.0], [-0.423, 1.911, 40.648]], "species": ["Sc", "Ga", "Ga", "Ga", "Ga", "Sc", "Sc", "Cu", "Cu", "Sc", "Cu", "Cu", "Cu", "Cu", "Cu", "Cu", "Ga", "Ga", "Cu", "Ga", "Cu", "Cu", "Cu", "Cu", "Sc", "Sc", "Sc", "Sc", "As", "As", "As", "As", "As", "As", "In", "Sc", "In", "In", "In", "In", "Sc", "As", "As", "As", "As", "As", "As", "In", "Al", "Al", "Al", "Al", "Al", "Al", "As", "As", "As", "As", "As", "As", "In", "In", "In", "In", "In", "In", "As", "As", "As", "As", "As", "As", "Al", "Al", "Al", "Al", "Al", "Al", "As", "As", "As", "As", "As", "As", "In", "In", "In", "In", "In", "In", "As", "As", "As", "As", "As", "As", "Al", "Al", "Al", "Al", "Al", "Al", "As", "As", "As", "As", "As", "As", "In", "In", "In", "In", "In", "In", "As", "As", "As", "As", "As", "As", "Al", "Al", "Al", "Al", "Al", "Al", "Sc", "Sc", "As", "As", "As", "As", "Cu", "Cu", "Cu", "Cu", "Ga", "Ga", "Sc", "Sc", "Sc", "Sc", "Ga", "Ga", "Cu", "Cu", "Cu", "Cu", "Sc", "Sc", "Cu", "Cu", "Cu", "Cu", "Cu", "Cu", "Cu", "Cu", "Ga", "Ga", "Ga", "Ga", "Sc", "Sc", "Sc", "Sc", "Sc", "Sc", "Ga", "Ga", "Ga", "Ga", "Cu", "Cu", "Cu", "Cu", "Cu", "Cu", "Cu", "Cu", "Sc", "Sc", "Sc", "Sc", "Ga", "Ga", "Ga", "Ga", "Cu", "Cu", "Cu", "Cu", "Cu", "Cu", "Cu", "Cu", "Sc", "Sc", "Sc", "Sc", "Ga", "Ga", "Ga", "Ga", "Cu", "Cu", "Cu", "Cu", "Cu", "Cu", "Cu", "Cu"], "cartesian_positions_angstrom": [[2.425, 2.165, -16.16], [2.556, 5.176, -16.126], [6.623, 11.664, -16.038], [6.643, 5.236, -16.213], [2.522, 11.535, -16.157], [6.71, 2.169, -15.968], [6.747, 8.143, -15.989], [4.393, 6.796, -16.102], [4.599, 3.801, -16.077], [2.41, 8.62, -15.991], [0.432, 3.975, -15.8], [0.458, 0.368, -15.771], [0.232, 10.159, -15.933], [4.758, 10.059, -15.997], [0.605, 6.599, -15.872], [4.536, 0.493, -15.874], [0.442, 2.189, -14.052], [4.542, 2.245, -14.128], [2.468, 3.598, -13.928], [4.574, 8.369, -14.151], [0.44, 8.398, -14.122], [6.653, 9.904, -14.044], [2.496, 0.922, -13.861], [2.485, 6.834, -13.996], [4.876, 5.387, -13.807], [0.671, 11.371, -13.505], [8.374, 5.3, -13.457], [4.329, 11.413, -13.583], [2.484, 9.292, -13.09], [6.718, 7.515, -13.123], [2.516, 5.214, -12.151], [6.415, 4.489, -11.746], [6.62, 11.322, -12.087], [2.54, -0.143, -11.683], [6.682, 1.767, -12.452], [4.184, 3.123, -11.445], [6.359, 9.327, -10.263], [6.276, 6.467, -9.998], [2.149, 9.891, -10.228], [2.117, 6.938, -10.113], [6.12, 0.08, -9.77], [4.269, 2.085, -8.791], [7.924, 1.965, -8.721], [4.303, 10.455, -8.709], [8.302, 10.431, -8.667], [8.41, 6.246, -8.529], [4.134, 6.282, -8.521], [1.854, 1.622, -9.906], [-0.007, 0.01, -7.235], [8.271, 4.093, -7.311], [8.354, 8.362, -7.217], [4.102, 0.033, -7.272], [4.152, 4.144, -7.283], [4.24, 8.384, -7.215], [6.196, 0.001, -5.925], [6.221, 4.143, -5.924], [6.291, 8.325, -5.876], [2.064, 0.002, -5.914], [2.055, 4.11, -5.954], [2.134, 8.343, -5.901], [6.233, 10.389, -4.298], [6.233, 2.078, -4.298], [6.233, 6.233, -4.298], [2.078, 10.389, -4.298], [2.078, 2.078, -4.298], [2.078, 6.233, -4.298], [0.0, 10.389, -2.695], [0.0, 2.078, -2.695], [0.0, 6.233, -2.695], [4.156, 10.389, -2.695], [4.156, 2.078, -2.695], [4.156, 6.233, -2.695], [0.0, 0.0, -1.348], [8.311, 4.156, -1.348], [8.311, 8.311, -1.348], [4.156, 0.0, -1.348], [4.156, 4.156, -1.348], [4.156, 8.311, -1.348], [6.233, 0.0, 0.0], [6.233, 4.156, 0.0], [6.233, 8.311, 0.0], [2.078, 0.0, 0.0], [2.078, 4.156, 0.0], [2.078, 8.311, 0.0], [6.233, 10.389, 1.603], [6.233, 2.078, 1.603], [6.233, 6.233, 1.603], [2.078, 10.389, 1.603], [2.078, 2.078, 1.603], [2.078, 6.233, 1.603], [0.0, 10.389, 3.206], [0.0, 2.078, 3.206], [0.0, 6.233, 3.206], [4.156, 10.389, 3.206], [4.156, 2.078, 3.206], [4.156, 6.233, 3.206], [0.0, 0.0, 4.554], [8.311, 4.156, 4.554], [8.311, 8.311, 4.554], [4.156, 0.0, 4.554], [4.156, 4.156, 4.554], [4.156, 8.311, 4.554], [6.233, 0.005, 5.973], [6.233, 4.144, 5.852], [6.232, 8.302, 5.97], [2.077, 0.005, 5.974], [2.077, 4.143, 5.852], [2.077, 8.302, 5.97], [2.073, 2.137, 7.493], [2.073, 6.162, 7.474], [6.229, 2.137, 7.492], [6.229, 6.162, 7.475], [6.226, 10.387, 7.564], [2.071, 10.387, 7.564], [8.307, 2.26, 9.073], [4.152, 2.261, 9.073], [8.308, 6.025, 9.051], [4.152, 6.024, 9.05], [4.152, 10.367, 9.436], [8.308, 10.367, 9.437], [8.302, 0.279, 10.444], [8.307, 7.988, 10.444], [4.15, 7.987, 10.442], [4.148, 0.28, 10.443], [4.154, 4.152, 10.773], [-0.006, 4.152, 10.772], [2.068, 10.353, 11.649], [6.224, 10.351, 11.649], [6.226, 7.589, 11.79], [2.073, 7.592, 11.792], [6.226, 0.64, 11.801], [2.072, 0.642, 11.799], [2.067, 5.249, 12.26], [6.229, 2.968, 12.333], [6.221, 5.247, 12.26], [2.075, 2.969, 12.335], [4.149, 4.111, 13.356], [8.306, 4.112, 13.354], [4.15, 7.006, 13.615], [4.151, 1.206, 13.633], [8.305, 7.008, 13.61], [8.306, 1.207, 13.626], [4.149, 10.344, 13.727], [8.305, 10.342, 13.726], [2.074, 8.842, 13.914], [6.227, 8.838, 13.91], [2.073, 11.842, 13.916], [6.229, 11.838, 13.919], [2.071, 4.094, 15.188], [6.23, 4.098, 15.184], [4.157, 11.987, 15.755], [4.145, 8.688, 15.734], [8.313, 8.682, 15.731], [8.3, 11.993, 15.746], [4.152, 5.61, 15.898], [8.306, 5.618, 15.892], [4.15, 2.591, 15.922], [8.307, 2.585, 15.914], [2.075, 0.996, 15.882], [2.076, 7.198, 15.863], [6.227, 1.008, 15.871], [6.228, 7.21, 15.874], [6.234, 10.327, 16.025], [2.07, 10.347, 16.025], [8.311, 7.162, 18.034], [8.303, 1.042, 18.052], [4.153, 7.159, 18.038], [4.16, 1.046, 18.06], [4.152, 4.101, 18.049], [4.153, 10.342, 18.079], [8.309, 4.104, 18.032], [8.308, 10.338, 18.089], [2.077, 11.904, 18.155], [2.076, 5.421, 17.626], [6.23, 11.919, 18.104], [6.228, 5.425, 17.623], [6.229, 8.774, 18.155], [6.229, 2.786, 17.626], [2.078, 8.753, 18.1], [2.074, 2.776, 17.63], [6.251, 4.091, 20.066], [6.248, 10.405, 20.262], [2.059, 4.09, 20.059], [2.062, 10.272, 20.256], [2.084, 1.024, 20.218], [2.082, 7.223, 20.238], [6.226, 0.982, 20.267], [6.225, 7.155, 20.207], [8.258, 8.695, 20.224], [8.308, 2.484, 20.298], [4.207, 8.742, 20.189], [4.157, 2.522, 20.296], [4.148, 5.654, 20.255], [4.107, 11.94, 20.226], [8.317, 5.704, 20.27], [8.357, 11.974, 20.243], [4.186, 0.98, 22.433], [4.159, 7.221, 22.359], [8.284, 0.997, 22.461], [8.315, 7.194, 22.435], [8.314, 10.33, 22.443], [8.308, 4.101, 22.392], [4.156, 10.34, 22.43], [4.144, 4.084, 22.407], [6.213, 5.526, 22.354], [6.235, 11.788, 22.617], [2.094, 5.563, 22.268], [2.078, 11.865, 22.332], [2.085, 2.585, 22.296], [2.078, 8.857, 22.556], [6.223, 2.681, 22.322], [6.239, 8.804, 22.322]]}, "structure_relaxed_in_r2scan": {"lattice_angstrom": [[8.311, 0.0, 0.0], [0.0, 12.467, 0.0], [-0.43, 1.765, 40.676]], "species": ["Sc", "Ga", "Ga", "Ga", "Ga", "Sc", "Sc", "Cu", "Cu", "Sc", "Cu", "Cu", "Cu", "Cu", "Cu", "Cu", "Ga", "Ga", "Cu", "Ga", "Cu", "Cu", "Cu", "Cu", "Sc", "Sc", "Sc", "Sc", "As", "As", "As", "As", "As", "As", "In", "Sc", "In", "In", "In", "In", "Sc", "As", "As", "As", "As", "As", "As", "In", "Al", "Al", "Al", "Al", "Al", "Al", "As", "As", "As", "As", "As", "As", "In", "In", "In", "In", "In", "In", "As", "As", "As", "As", "As", "As", "Al", "Al", "Al", "Al", "Al", "Al", "As", "As", "As", "As", "As", "As", "In", "In", "In", "In", "In", "In", "As", "As", "As", "As", "As", "As", "Al", "Al", "Al", "Al", "Al", "Al", "As", "As", "As", "As", "As", "As", "In", "In", "In", "In", "In", "In", "As", "As", "As", "As", "As", "As", "Al", "Al", "Al", "Al", "Al", "Al", "Sc", "Sc", "As", "As", "As", "As", "Cu", "Cu", "Cu", "Cu", "Ga", "Ga", "Sc", "Sc", "Sc", "Sc", "Ga", "Ga", "Cu", "Cu", "Cu", "Cu", "Sc", "Sc", "Cu", "Cu", "Cu", "Cu", "Cu", "Cu", "Cu", "Cu", "Ga", "Ga", "Ga", "Ga", "Sc", "Sc", "Sc", "Sc", "Sc", "Sc", "Ga", "Ga", "Ga", "Ga", "Cu", "Cu", "Cu", "Cu", "Cu", "Cu", "Cu", "Cu", "Sc", "Sc", "Sc", "Sc", "Ga", "Ga", "Ga", "Ga", "Cu", "Cu", "Cu", "Cu", "Cu", "Cu", "Cu", "Cu", "Sc", "Sc", "Sc", "Sc", "Ga", "Ga", "Ga", "Ga", "Cu", "Cu", "Cu", "Cu", "Cu", "Cu", "Cu", "Cu"], "cartesian_positions_angstrom": [[2.393, 2.356, -16.221], [2.568, 5.303, -16.169], [6.596, 11.878, -16.088], [6.637, 5.384, -16.268], [2.548, 11.728, -16.203], [6.736, 2.327, -16.031], [6.767, 8.263, -15.977], [4.327, 6.993, -16.095], [4.603, 3.966, -16.157], [2.389, 8.868, -15.946], [0.425, 4.148, -15.802], [0.476, 0.487, -15.734], [0.189, 10.371, -15.873], [4.791, 10.191, -16.026], [0.673, 6.782, -15.896], [4.524, 0.717, -15.919], [0.456, 2.335, -14.068], [4.564, 2.478, -14.201], [2.465, 3.775, -14.004], [4.566, 8.542, -14.109], [0.45, 8.572, -14.09], [6.674, 10.07, -14.075], [2.55, 1.096, -13.976], [2.48, 7.067, -13.97], [4.871, 5.519, -13.833], [0.728, 11.586, -13.432], [8.351, 5.459, -13.515], [4.337, 11.564, -13.694], [2.474, 9.537, -12.975], [6.696, 7.634, -13.177], [2.515, 5.359, -12.229], [6.401, 4.639, -11.783], [6.633, 11.413, -12.093], [2.766, 0.274, -11.71], [6.698, 1.925, -12.443], [4.093, 3.206, -11.497], [6.415, 9.502, -10.159], [6.29, 6.652, -10.048], [2.186, 9.523, -10.191], [2.127, 6.718, -9.968], [5.11, 0.156, -10.333], [4.132, 2.189, -8.757], [7.74, 1.957, -8.759], [4.254, 10.458, -8.699], [8.447, 10.33, -8.64], [8.351, 6.158, -8.481], [4.222, 6.238, -8.461], [1.678, 1.996, -9.992], [-0.041, -0.009, -7.345], [8.215, 3.991, -7.318], [8.421, 8.295, -7.222], [4.092, 0.078, -7.26], [4.131, 4.147, -7.201], [4.261, 8.36, -7.21], [6.198, -0.008, -5.92], [6.208, 4.136, -5.87], [6.328, 8.324, -5.873], [2.021, 0.005, -5.92], [2.005, 4.117, -5.923], [2.173, 8.323, -5.867], [6.233, 10.389, -4.298], [6.233, 2.078, -4.298], [6.233, 6.233, -4.298], [2.078, 10.389, -4.298], [2.078, 2.078, -4.298], [2.078, 6.233, -4.298], [0.0, 10.389, -2.695], [0.0, 2.078, -2.695], [0.0, 6.233, -2.695], [4.156, 10.389, -2.695], [4.156, 2.078, -2.695], [4.156, 6.233, -2.695], [0.0, 0.0, -1.348], [8.311, 4.156, -1.348], [8.311, 8.311, -1.348], [4.156, 0.0, -1.348], [4.156, 4.156, -1.348], [4.156, 8.311, -1.348], [6.233, 0.0, 0.0], [6.233, 4.156, 0.0], [6.233, 8.311, 0.0], [2.078, 0.0, 0.0], [2.078, 4.156, 0.0], [2.078, 8.311, 0.0], [6.233, 10.389, 1.603], [6.233, 2.078, 1.603], [6.233, 6.233, 1.603], [2.078, 10.389, 1.603], [2.078, 2.078, 1.603], [2.078, 6.233, 1.603], [0.0, 10.389, 3.206], [0.0, 2.078, 3.206], [0.0, 6.233, 3.206], [4.156, 10.389, 3.206], [4.156, 2.078, 3.206], [4.156, 6.233, 3.206], [0.0, 0.0, 4.554], [8.311, 4.156, 4.554], [8.311, 8.311, 4.554], [4.156, 0.0, 4.554], [4.156, 4.156, 4.554], [4.156, 8.311, 4.554], [6.234, 0.014, 5.942], [6.234, 4.153, 5.858], [6.233, 8.289, 5.941], [2.078, 0.013, 5.943], [2.078, 4.152, 5.858], [2.078, 8.29, 5.942], [2.078, 2.13, 7.509], [2.078, 6.172, 7.509], [6.234, 2.13, 7.508], [6.233, 6.173, 7.51], [6.234, 10.383, 7.524], [2.078, 10.383, 7.527], [8.311, 2.252, 9.075], [4.156, 2.253, 9.074], [8.312, 6.035, 9.073], [4.155, 6.035, 9.074], [4.157, 10.375, 9.364], [8.31, 10.374, 9.364], [8.31, 0.248, 10.429], [8.31, 8.031, 10.437], [4.155, 8.031, 10.436], [4.156, 0.251, 10.428], [4.155, 4.14, 10.841], [-0.002, 4.141, 10.839], [2.078, 10.362, 11.654], [6.231, 10.364, 11.654], [6.232, 7.591, 11.807], [2.078, 7.595, 11.814], [6.232, 0.668, 11.812], [2.079, 0.672, 11.804], [2.077, 5.261, 12.246], [6.231, 2.999, 12.265], [6.231, 5.258, 12.249], [2.078, 3.002, 12.27], [4.156, 4.126, 13.441], [8.308, 4.126, 13.438], [4.159, 7.02, 13.631], [4.15, 1.238, 13.632], [8.306, 7.02, 13.621], [8.315, 1.238, 13.622], [4.155, 10.36, 13.718], [8.311, 10.359, 13.721], [2.078, 8.856, 13.924], [6.232, 8.853, 13.916], [2.078, 11.867, 13.912], [6.232, 11.864, 13.921], [2.071, 4.126, 15.296], [6.235, 4.121, 15.302], [4.165, 12.005, 15.707], [4.145, 8.716, 15.71], [8.319, 8.699, 15.703], [8.3, 12.02, 15.701], [4.154, 5.658, 15.908], [8.307, 5.676, 15.904], [4.151, 2.58, 15.918], [8.309, 2.567, 15.908], [2.078, 0.991, 15.91], [2.08, 7.238, 15.904], [6.23, 1.006, 15.908], [6.227, 7.25, 15.906], [6.239, 10.345, 16.028], [2.07, 10.375, 16.028], [8.305, 7.204, 18.025], [8.318, 1.045, 18.033], [4.158, 7.194, 18.025], [4.145, 1.042, 18.036], [4.154, 4.117, 18.052], [4.154, 10.366, 18.079], [8.307, 4.121, 18.038], [8.308, 10.352, 18.102], [2.072, 11.887, 18.18], [2.074, 5.47, 17.695], [6.236, 11.93, 18.108], [6.232, 5.468, 17.681], [6.226, 8.822, 18.181], [6.232, 2.766, 17.697], [2.081, 8.789, 18.099], [2.074, 2.78, 17.662], [6.242, 4.127, 20.075], [6.246, 10.443, 20.283], [2.061, 4.087, 20.065], [2.066, 10.274, 20.28], [2.084, 1.047, 20.224], [2.081, 7.248, 20.236], [6.228, 1.0, 20.259], [6.227, 7.168, 20.209], [8.242, 8.694, 20.232], [8.293, 2.475, 20.288], [4.231, 8.751, 20.159], [4.171, 2.512, 20.273], [4.134, 5.701, 20.256], [4.092, 11.977, 20.213], [8.326, 5.741, 20.26], [8.37, 12.014, 20.234], [4.198, 0.997, 22.434], [4.14, 7.287, 22.362], [8.276, 1.008, 22.485], [8.33, 7.21, 22.457], [8.312, 10.371, 22.453], [8.308, 4.128, 22.334], [4.157, 10.361, 22.451], [4.145, 4.095, 22.384], [6.196, 5.561, 22.335], [6.239, 11.767, 22.701], [2.118, 5.572, 22.227], [2.09, 11.875, 22.312], [2.084, 2.593, 22.309], [2.055, 8.946, 22.665], [6.226, 2.707, 22.29], [6.257, 8.834, 22.305]]}}], "notes_on_the_results": {"notes": ["in cells 1 and 2 the two interfaces together are rich in the semiconductor's anions, as the search could choose among a face's endings and add atoms; a real contact with fewer to draw on could have another barrier", "at electron barriers under 0.08 eV the Fermi level is inside r²SCAN's own conduction band, whose electrons may hold the barrier up", "in 1 of its 3 cells the two crystals have mixed, so the interface isn't abrupt: the barrier there is that of the mixed layer found, and not of the contact's own crystal and face, and the interface energy includes the heat of that reaction, as far as this thin cell and short search let it go", "the search could add or remove atoms at the chemical potentials given, as if from a reservoir, and the interface energy includes what that gained; had the two crystals been their only source, with pure elements left over or the alloy's proportions shifted, the same cells would give 0.77 J/m², or less if those elements reacted in turn", "along (001) this ordered alloy is a stack of pure planes, and the search tried only three of each face's four endings, so which parent compound's layer meets the contact, and a surplus of up to a plane, may come from that limit or from only a slight preference"]}, "run_times": ["structure search with the learned potential PET-MAD, 5 runs (134 to 212 atoms): 631 to 1,203 s each on 16 vCPUs (AMD EPYC).", "r²SCAN relaxation in our DFT code, 2 runs (144 to 170 atoms): 175 to 208 s each on 16 vCPUs (AMD EPYC).", "r²SCAN single point in our DFT code (144 atoms): 431 s on 60 vCPUs (Intel Xeon).", "r²SCAN single point in our DFT code, 2 runs (170 to 212 atoms): 247 to 591 s each on 60 vCPUs (AMD EPYC, Intel Xeon).", "r²SCAN relaxation in our DFT code (212 atoms): 319 s on 60 vCPUs (Intel Xeon)."]}